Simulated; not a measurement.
{"film": "amorphous Ga–Zn oxide (Ga:Zn = 1:2)", "defect": "an oxygen vacancy", "method": "Plane-wave PAW DFT in VASP 6.6.1, with the potentials In_d, Ga_d_GW, Zn, O and H, at 450 eV, in a periodic amorphous cell of about 72 metal atoms, made self-consistent at the one k-point (¼, ¼, ¼). Each run begins with a rough one in PBEsol, which in a charged cell gives a BRMIX warning, as it starts from neutral atoms. Every run is a single point at a structure that r²SCAN relaxed in our DFT code, in a cell that a learned potential had quenched. A defect's structure is a minimum from a search about one site. It needn't be the lowest there, nor its charge the stable one. The cell has one defect for about 100 O, and a uniform background cancels any charge. Its O are matched to the perfect film's by the least movement, which also names any vacant site, and a distance from the defect is from the nearest of that site and its H. r²SCAN and LAK are meta-GGAs, and HSE06 is a screened hybrid. A quadrupole coupling, as NMR sees it, is C_Q = eQV_zz/h, where V_zz is the largest principal value in size of the electric field gradient at the nucleus, with the atoms at rest and no spin. η is that tensor's asymmetry, from 0 to 1, and near 1 the sign of C_Q means little. Q is 2.85783 for ²H, −25.58 for ¹⁷O, 772 for ¹¹⁵In, 107 for ⁷¹Ga and 122 for ⁶⁷Zn, in mb (Pyykkö, Mol. Phys. 116, 1328, 2018), the last good to 8%. The cores are frozen, so their polarisation is left out. The atoms described are any H, any hydroxyl's O, the nearest metal to any H on metal and, where electrons are trapped, the nearby metal or pair of metals whose spheres gain most s electrons in r²SCAN. Beside an H, those must also match the metals that hold the electrons in our DFT code. If that leaves no O or no metal, the most changed one is added, which is that within 4 Å whose 1s level the defect moves most, up or down. In, Ga and Zn count as bonded to O within 2.65, 2.35 and 2.5 Å, and to H within 2.45, 2.2 and 2.25, and H to O within 1.3.", "film's_making": "The film is modelled by 7 cubic, periodic and stoichiometric cells of 156 atoms, with no surface and no hydrogen of their own. A learned potential cooled each from a melt, at 30 K/ps from 1,900 to 700 K, at no pressure. Most compositions were cooled more slowly, but those like this one then tend to crystallise. 1 more of this film's cells was dropped for beginning to crystallise. r²SCAN relaxed the cells to zero pressure, though a cube keeps a shear stress of about 1 GPa, and aged them: it put a vacancy (neutral, and +2) or a proton at each O, or a hydride beside each metal atom, relaxed, undid that and relaxed again, and kept any form that was over 0.04 eV lower with no O–O or metal–metal bond. A wider search can still find lower ones. A sputtered or ALD film isn't made so, and its structure may differ.", "known_errors": "Against PySCF's r²SCAN with all electrons in 11 small molecules, the gradients at In, Ga and Zn were on average 10 to 12% too small with the usual potentials, and 2 to 4% with semicore ones, which free the next s and p shells. With either they were about 4% too small at O, and 3% too large at H. In four cells of amorphous InGaZnO₄, semicore potentials raised In's by 10%, Ga's by 9% and Zn's by 4%. No value here is corrected for that. In five defects' cells with the usual potentials, a cutoff of 600 eV or four k-points moved an element's in r²SCAN by under 1% on average. No larger cell was tried, and no second code has repeated a film.", "lab_check": "Against seven measured couplings of Zn, Ga and O in crystalline oxides and hydroxides, r²SCAN's median miss was 20%, which misses our bar of 15%, LAK's 20% and HSE06's 18%. r²SCAN's were 20 to 26% too small at three Ga, 43% at the one Zn, and up to 17% too large at three O. With semicore potentials, which we tried afterwards, its median miss was 18%. We found none at In or H, or in a film.", "series": "Quadrupole couplings: oxygen vacancies in amorphous Ga–Zn oxide (Ga:Zn = 1:2)", "cell": {"name": "cell 7, site 137", "atoms_with_no_defect": "Ga24 Zn48 O84", "side_Å": 12.62, "film's_density_g/cm³": 5.14}, "charge": "0", "metals_about_the_vacant_site_in_the_perfect_film": "Zn4", "atoms_within_4_Å_of_the_defect_or_described_below,_by_their_numbers_in_this_cell,_xyz_in_Å": "the vacant site: 0.00 0.00 0.00; Zn 30: 0.76 0.70 1.33; Zn 33: -1.78 0.33 -0.07; Zn 49: -0.63 -1.50 1.11; O 148: -0.66 2.01 0.93; O 97: 2.47 0.27 0.44; O 152: 1.29 -1.54 -2.12; O 101: 0.28 -0.64 2.85; Zn 67: 2.71 -0.18 -1.39; O 124: -0.67 -3.09 -0.39; O 142: -2.78 -0.94 -1.39; Zn 66: -1.06 3.00 -0.74; Ga 22: 1.06 -3.07 -1.09; O 77: -2.54 1.84 -1.40; O 72: -3.50 -0.56 1.30; Zn 45: -2.09 -2.68 -1.66; O 151: 2.15 1.72 2.60; Zn 28: -0.26 -1.43 -3.53; O 85: 1.85 -3.32 0.54; O 73: 2.81 1.61 -2.16; Ga 10: 3.29 1.80 1.05; O 129: 0.04 3.13 -2.38; O 119: -1.52 -2.80 2.36", "about_this_form": ["In r²SCAN this form's highest filled level lies 0.3 to 0.7 eV under the conduction edge. "], "nuclei": [{"nucleus": "¹⁷O of atom 148", "is": "the most changed O within 4 Å", "neighbours_(and_how_many_O_each_metal_has)": "Zn at 1.97 Å (4 O), Zn at 1.97 Å (4 O), Zn at 1.98 Å (4 O), Zn at 2.25 Å (4 O)", "from_the_defect_Å": 2.31, "in_the_perfect_film": "Zn at 1.90 Å (4 O), Zn at 1.92 Å (4 O), Zn at 1.93 Å (4 O)", "moved_from_there_Å": 0.88, "in_the_perfect_film_in_r²SCAN": {"C_Q_MHz": 4.36, "η": 0.62}, "C_Q_MHz": {"r²SCAN": 2.68, "LAK": 2.41, "HSE06": 2.85}, "η": {"r²SCAN": 0.34, "LAK": 0.38, "HSE06": 0.41}}, {"nucleus": "⁶⁷Zn of atom 49", "is": "a metal with a share of the trapped electrons", "neighbours": "O at 2.01, 2.14 and 2.19 Å; nearest metal Zn at 2.46 Å", "from_the_defect_Å": 1.97, "in_the_perfect_film": "O at 1.97, 1.98, 2.06 and 2.10 Å; nearest metal Zn at 2.79 Å", "moved_from_there_Å": 0.18, "s_electrons_gained_in_r²SCAN": 0.13, "in_the_perfect_film_in_r²SCAN": {"C_Q_MHz": 44.8, "η": 0.35}, "C_Q_MHz": {"r²SCAN": 30.6, "LAK": 31.3, "HSE06": 31.3}, "η": {"r²SCAN": 0.66, "LAK": 0.69, "HSE06": 0.73}}], "other_atoms_within_4_Å": {"columns": "the atom (and its neighbours), its distance from the defect in Å, C_Q in MHz in the perfect film in r²SCAN, the same here in r²SCAN, LAK and HSE06, and η here in r²SCAN", "rows": ["Zn 30 (4 O) 1.68 36.6 -18.1 -18.3 -18.6 0.55", "Zn 33 (4 O, was 3 O) 1.81 51.0 26.0 26.9 27.2 0.33", "O 97 (GaZn2) 2.52 4.76 4.12 3.83 4.27 0.34", "O 152 (GaZn3) 2.92 -3.15 3.58 3.38 3.70 0.84", "O 101 (GaZn3) 2.93 3.44 4.19 4.00 4.26 0.42", "Zn 67 (4 O) 3.05 20.1 18.6 18.8 19.1 0.48", "O 124 (GaZn3) 3.19 -2.65 -2.92 -2.79 -3.14 0.40", "O 142 (Zn4) 3.25 1.87 -1.42 -1.33 -1.56 0.79", "Zn 66 (4 O) 3.26 -14.9 -10.2 -10.4 -10.7 0.56", "Ga 22 (4 O) 3.43 11.3 -12.9 -12.8 -13.5 0.54", "O 77 (GaZn3, was GaZn2) 3.43 -5.25 -4.32 -4.17 -4.47 0.90", "O 72 (GaZn3, was GaZn2) 3.78 3.27 3.28 3.11 3.52 0.65", "Zn 45 (4 O) 3.78 20.8 19.7 20.1 20.0 0.66", "O 151 (Ga2Zn2) 3.79 -3.73 -3.30 -3.16 -3.44 0.34", "Zn 28 (4 O) 3.82 17.8 15.6 15.8 16.2 0.90", "O 85 (GaZn2) 3.84 4.32 4.78 4.47 4.96 0.41", "O 73 (GaZn2, was GaZn3) 3.89 3.85 4.38 3.95 4.61 0.35", "Ga 10 (4 O) 3.89 16.1 19.9 19.9 20.6 0.46", "O 129 (Zn4) 3.93 5.23 5.67 5.35 5.80 0.32", "O 119 (Zn4) 3.97 1.72 -1.94 -1.85 -1.98 0.47"]}, "run_times": ["r²SCAN ground state, with core levels and field gradients, in VASP, 2 runs (155 to 156 atoms): 328 to 470 s each on 16 vCPUs (AMD EPYC).", "LAK ground state, with core levels and field gradients, in VASP (155 atoms): 528 s on 16 vCPUs (AMD EPYC).", "HSE06 ground state, with core levels and field gradients, in VASP (155 atoms): 3,339 s on 16 vCPUs (Intel Xeon)."]}